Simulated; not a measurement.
{"molecule": "PdH(hfac)", "what": "The cross section and rate for the ionisation of (hexafluoroacetylacetonato)hydridopalladium by electrons, with its polarisability, in the gas", "formula": "C5H2F6O2Pd", "ligands": {"hfac": "hexafluoroacetylacetonato"}, "about": "Each species is calculated as one molecule in vacuum, in its lowest form found. Molecules are chosen to fill series, and some have never been made.", "series": ["The ions of Pd(hfac)X, in the gas", "The ions of PdHX, in the gas", "The ions of PdH₂₋ₙ(hfac)ₙ, in the gas"], "method": {"structure": "The lowest form found of the neutral, a singlet, from starts that the learned potential OrbMol-v2 proposed. It was relaxed in ωB97X-D3(BJ), in PySCF.", "cross_section": "The binary-encounter-Bethe (BEB) model of Kim and Rudd (Phys. Rev. A 50, 3954), a formula with no fitted constant, on the binding and kinetic energies of Hartree–Fock orbitals from PySCF 2.15.1. Those are in def2-TZVP. The level with the largest share (97%) of the orbital that ωB97X-D3(BJ)'s ion lacks is moved to ωB97M-V's vertical ionisation energy, as is any that lies above that, and the others keep Hartree–Fock's energies, which are often too deep. The rates depend strongly on those levels, so they're rougher than the peak. It's the total over all the ions that a collision gives, but leaves out excitation followed by autoionisation. Orbitals of like energies are listed together. Atoms beyond Ne have that basis uncontracted, and SBKJC core potentials, after Huo and Kim (Chem. Phys. Lett. 319, 576). Ionisation from those cores is left out.", "on_G₀W₀'s_levels": "The same sum, on ωB97X-D3(BJ)'s orbitals in that basis, with their binding energies from PySCF's G₀W₀ (density-fitted, by analytic continuation), and with no level moved. Each estimates a band of the photoelectron spectrum, without spin–orbit coupling, though beyond about 20 eV a real band often breaks up into satellites. Levels that DFT puts deeper than 40 eV only keep DFT's energies, and are marked so. A level's make-up is Löwdin's, in the free atoms' orbitals.", "dipole_and_polarisability": "ωB97M-V without its VV10 term, in PySCF, with all electrons in x2c-TZVPPall and diffuse functions. The polarisability is the electronic part alone, from the dipole in small static fields."}, "checks_against_measurements": ["On 1 measured peak cross section of a transition metal's compound, BEB on Hartree–Fock's levels is off by 0.30 Å² (2.0%), but that is too few to judge. BEB on G₀W₀'s levels is off by 9.7%.", "The rates, and the cross sections away from the peak, aren't checked.", "On 23 measured first photoelectron bands of transition metals' compounds (mostly closed shells), G₀W₀ is off by a mean of 0.25 eV (2.6%) and at most 0.7 eV, which passes the limit of 5% that was set beforehand. Their deeper levels aren't checked.", "On 16 measured polarisabilities (of hydrides, halides, three metallocenes and OsO4), ωB97M-V is off by a mean of 0.31 Å³ (3.6%), which passes the limit of 6% that was set beforehand, as do its trends. It had no case like this one, so this counts as unchecked."], "doubts": ["Some of these results are doubtful; see the notes after them."], "vertical_ionisation_energy_eV": {"ωB97M-V": 9.65, "PBE0-D3(BJ)": 9.57, "r²SCAN-D4": 9.43, "B2GP-PLYP-D3(BJ)": 9.86}, "Hartree–Fock_orbitals_[binding_eV,kinetic_eV,electrons]": [[10.4, 42.5, 2, "moved to the ionisation energy"], [11.8, 59.8, 2], [13.0, 68.5, 2], [13.4, 81.9, 2], [14.0, 79.3, 4], [14.4, 62.7, 2], [15.3, 71.0, 2], [16.2, 57.7, 2], [16.9, 54.1, 4], [17.3, 70.3, 2], [18.1, 94.6, 4], [18.5, 87.4, 8], [18.7, 69.7, 2], [19.3, 73.9, 2], [19.7, 83.4, 6], [20.1, 71.5, 2], [21.1, 59.8, 2], [21.4, 66.1, 2], [22.8, 74.8, 8], [23.8, 60.4, 2], [25.0, 68.1, 2], [27.2, 69.1, 2], [28.4, 64.1, 2], [30.2, 49.7, 2], [39.0, 71.1, 4], [44.9, 105.1, 8], [47.5, 91.1, 4], [70.7, 70.6, 6], [110.1, 44.8, 2], [308.8, 436.0, 6], [313.7, 436.5, 4], [560.6, 794.4, 4], [717.1, 1013.4, 12]], "BEB_cross_section_Å²": {"10 eV": 0.041, "12 eV": 0.301, "15 eV": 1.06, "20 eV": 3.35, "30 eV": 9.16, "50 eV": 15.8, "70 eV": 18.6, "100 eV": 19.8, "200 eV": 18.0, "500 eV": 11.8, "1000 eV": 7.47}, "its_peak": {"eV": 108, "Å²": 19.9}, "BEB_rate_coefficient_for_Maxwellian_electrons_m³_per_s": {"kT = 2 eV": {"value": 1.9e-16, "with_the_methods'_highest_and_lowest_ionisation_energies": [1.7e-16, 2.1e-16]}, "kT = 3 eV": {"value": 1.7e-15, "with_the_methods'_highest_and_lowest_ionisation_energies": [1.6e-15, 1.8e-15]}, "kT = 5 eV": {"value": 1.4e-14, "with_the_methods'_highest_and_lowest_ionisation_energies": [1.3e-14, 1.4e-14]}, "kT = 10 eV": {"value": 9.1e-14, "with_the_methods'_highest_and_lowest_ionisation_energies": [9e-14, 9.2e-14]}}, "on_G₀W₀'s_levels": {"G₀W₀_levels_[binding_eV,kinetic_eV,electrons,make-up]": [[9.8, 52.3, 2, "48% C 2p, 39% O 2p"], [10.2, 70.3, 2, "56% Pd 4d, 21% O 2p"], [11.0, 80.8, 2, "88% Pd 4d"], [11.2, 67.5, 2, "47% O 2p, 22% Pd 4d"], [11.4, 80.2, 4, "81% Pd 4d"], [12.8, 71.5, 2, "33% Pd 4d, 31% O 2p"], [13.6, 56.5, 2, "33% Pd 4d, 28% H 1s"], [14.4, 67.8, 2, "49% O 2p, 28% F 2p"], [15.0, 72.9, 4, "48% F 2p"], [15.4, 81.1, 2, "70% F 2p"], [15.5, 95.9, 4, "98% F 2p"], [16.0, 67.4, 2, "51% F 2p, 25% C 2p"], [16.0, 85.9, 6, "84% F 2p"], [16.6, 70.6, 2, "63% F 2p"], [17.0, 84.8, 2, "95% F 2p"], [17.1, 76.1, 6, "78% F 2p"], [17.5, 61.7, 2, "45% O 2p, 26% C 2p"], [18.5, 57.2, 2, "40% O 2p"], [18.7, 62.7, 2, "37% C 2p, 36% F 2p"], [20.5, 75.9, 8, "71% F 2p"], [21.1, 60.4, 2, "43% F 2p, 38% C 2p"], [22.2, 71.5, 2, "47% F 2p, 23% C 2p"], [23.9, 71.0, 2, "36% F 2p, 22% C 2s"], [24.7, 64.6, 2, "30% C 2p, 26% C 2s"], [25.7, 50.7, 2, "48% C 2s, 31% C 2p"], [32.9, 72.1, 4, "57% O 2s"], [38.3, 105.4, 8, "82% F 2s"], [41.1, 89.3, 4, "68% F 2s, 21% C 2s"], [61.6, 70.9, 6, "100% Pd 4p", "DFT's"], [96.9, 45.4, 2, "99% Pd 4s", "DFT's"], [282.3, 435.4, 6, "99% C 1s", "DFT's"], [287.0, 435.9, 4, "100% C 1s", "DFT's"], [524.3, 793.8, 4, "100% O 1s", "DFT's"], [675.2, 1012.8, 12, "100% F 1s", "DFT's"]], "BEB_cross_section_Å²": {"10 eV": 0.0212, "12 eV": 0.533, "15 eV": 1.92, "20 eV": 5.65, "30 eV": 12.9, "50 eV": 20.4, "70 eV": 23.3, "100 eV": 24.4, "200 eV": 21.6, "500 eV": 13.9, "1000 eV": 8.78}, "its_peak": {"eV": 102, "Å²": 24.4}, "BEB_rate_coefficient_for_Maxwellian_electrons_m³_per_s": {"kT = 2 eV": 3.2e-16, "kT = 3 eV": 2.9e-15, "kT = 5 eV": 2.1e-14, "kT = 10 eV": 1.3e-13}, "agreement": "Its first level, at 9.78 eV, is 1% above ωB97M-V's vertical ionisation energy without its spin–orbit shift. Its peak is 23% above that on Hartree–Fock's levels, and its rate at kT = 3 eV is 68% above theirs."}, "in_ωB97M-V": {"dipole_moment_D": 2.1, "mean_polarisability_Å³": 15.9}, "atoms_in_ωB97X-D3(BJ)_Å": "Pd 0.000 0.000 0.000; H -1.374 0.200 0.580; F 4.183 0.781 -3.263; C 3.766 0.052 -2.216; F 3.813 -1.241 -2.568; F 4.633 0.245 -1.209; C 2.334 0.422 -1.755; O 1.923 -0.286 -0.811; C 1.672 1.475 -2.418; C 0.381 1.914 -2.114; C -0.207 3.085 -2.941; F -0.565 4.088 -2.129; F -1.296 2.672 -3.607; F 0.664 3.573 -3.839; O -0.447 1.509 -1.248; H 2.200 1.980 -3.222", "notes_on_the_results": {"doubts": ["In the reference determinant of B2GP-PLYP-D3(BJ), PdH(hfac)⁺ at the neutral's structure is a mixture of spins (⟨S²⟩ is 0.92, against 0.75 for a pure doublet), which makes B2GP-PLYP-D3(BJ) less sure."]}, "run_times": ["ωB97X-D3(BJ) relaxations of a neutral species, with its vibrations, and its single points in four functionals and with spin–orbit coupling, and its ions at that structure, its Hartree–Fock orbitals and its dipole in small fields, in PySCF (16 atoms): 1,685 s on 16 vCPUs (Intel Xeon).", "ωB97X-D3(BJ) single points of a neutral and its cation, with the neutral's Hartree–Fock orbitals and G0W0 levels, in PySCF (16 atoms): 493 s on 16 vCPUs (AMD EPYC)."]}